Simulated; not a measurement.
{"material": "amorphous SiO₂/largely crystalline HfO₂ with an oxide layer of 75% Zr and 25% Dy", "family": "dipole layers between amorphous silica and largely crystalline hafnia", "design": {"dopant": "Dy", "codopant": "Zr", "share": 75}, "added_cations_1e14_per_cm2": {"Dy": 1.81, "Zr": 5.44}, "method": "Learned potentials made this structure. NEP89 quenched the two films, and PET-MAD relaxed them, and then, with every mass set to 25 u, melted the middle of the stack at 5000 K, held it at 3200 K for 4.5 ps, cooled it to 1400 K in 9 ps and then to 100 K, and relaxed it. r²SCAN in our DFT code at 500 eV (PAW, Γ point, dipole correction) then relaxed it for up to 12 steps, towards 0.12 eV/Å. Atoms tagged 0 stayed where the potentials put them, and those tagged 2 moved as one body. The undoped stacks' and crystalline oxides' values were calculated beforehand in our DFT code, with the same PAW files. A threshold shift is the vacuum step of a blank, which is the same stack with a layer of HfO₂, less this stack's. The learned potential is poor for open 4f shells, so it melted Y in place of Dy, and only the DFT relaxation tells the two apart. There Dy is trivalent, with its 4f electrons held in the core, so their levels are left out of the gap.", "check_against_measurements": "This method missed its check: for six elements, differences between mean shifts were 0.32 V off, where 0.25 was allowed and predicting no change gives 0.44. That supports a large change's direction, and not its size. The other quantities are unchecked. Measured with Dy alone, in other stacks: about −0.25 V from a 1 nm cap, of which an unknown share reached the interface (Van Elshocht et al., Journal of Vacuum Science and Technology B 27, 209, 2009). No measured shift was compared for Zr.", "limits": "There is no silicon channel, gate metal or fixed charge, and the layer was put at the interface by hand. The potentials have no explicit long-range electrostatics. PET-MAD's energies favour large dipoles more than r²SCAN's do, so it probably exaggerates differences between layers. The slab's free faces can set its gap. The melt's height is fixed by an assumed volume for each oxide, which the added thickness mostly repeats.", "note": "This is one small glass. Its step scatters from glass to glass by 0.6 to 1.2 V, depending on the layer, so only the mean of many is a prediction. A state's shares are as our DFT code divides it among the atoms, and another division would give other shares.", "caution": "Some of these results are doubtful; see the notes after them.", "zero_of_the_shifts": "The blank only adds HfO₂ to HfO₂, which should shift nothing, yet its vacuum step lies 0.26 ± 0.05 V from that of the stack with no layer, for an unknown cause. So the zero of these shifts is unsure by about that much, and those from the blank were mostly more negative than the measured ones. This layer's mean shift is negative from the blank and positive from the stack with no layer, so the calculation doesn't show which way it moves a threshold.", "threshold_shift_of_all_cells_V": {"mean": -0.199, "standard_error": 0.063, "cells": 128, "mean_from_the_stack_with_no_layer": 0.065}, "r2SCAN": {"vacuum_step_hafnia_less_silica_eV": -0.1, "slab_gap_eV": 4.159, "highest_filled_state_shares": {"Si": 0.0, "O": 0.96, "Hf": 0.04, "Zr": 0.0, "Dy": 0.0}, "lowest_empty_state_shares": {"Si": 0.25, "O": 0.6, "Hf": 0.01, "Zr": 0.15, "Dy": 0.0}, "threshold_shift_V": -1.695, "largest_force_left_eV_per_angstrom": 0.11, "dopants": {"Dy": {"effective_coordination_number": 5.68, "oxygen_bond_angstrom": 2.273, "share_of_its_oxygens_on_Si": 0.25, "share_of_its_oxygens_on_Hf": 0.75}, "Zr": {"effective_coordination_number": 4.7, "oxygen_bond_angstrom": 2.048, "share_of_its_oxygens_on_Si": 0.48, "share_of_its_oxygens_on_Hf": 0.48}}, "Si_O_Si_bridges": 39, "oxygens_on_one_Si": 17, "O_O_bonds": 0}, "structure_from_the_learned_potentials": {"cell_angstrom": [10.5, 10.5, 29.0], "elements": "Si O O Si O O Si O O O O O O O O O O O Si Si O Si O O O O Si Si O O Si O O Si Si O Si O Si Si O O O O Si Si O O O O O O O Si Si O O O Si Si Si O O Si O O O Si O O O Si O O O O Hf O O O O Hf O O O O Hf O O O O O O Hf O Hf O O Hf O O O O Hf Hf Hf Hf Hf O Hf Hf Hf Hf O Hf Hf Hf O Hf O O O O Hf O Hf O O O O O O O O O O Hf O O Hf O Hf O O O O Zr O O Zr Dy Zr O O Zr O O O O O O Dy O Zr Zr O O", "tags": "00100110100011011001000010011011101100100111100001101101110010010111010111121121111211222212122221221222112121112122112211122111221212221122211211111111111111111111111", "positions_angstrom": [[9.808, 4.388, 6.162], [6.827, 3.411, 7.956], [6.288, 7.936, 12.026], [0.954, 9.727, 6.609], [6.502, 7.398, 5.613], [6.308, 4.082, 10.629], [2.962, 4.472, 9.292], [2.878, 5.903, 8.518], [8.565, 7.458, 9.936], [0.759, 0.532, 5.624], [5.803, 4.938, 6.165], [9.678, 7.114, 7.617], [3.251, 4.032, 13.533], [3.077, 8.345, 9.383], [9.866, 4.404, 7.777], [0.508, 7.971, 10.977], [1.769, 6.833, 14.472], [4.779, 7.23, 7.451], [6.358, 0.833, 6.597], [7.432, 1.036, 10.595], [8.28, 4.0, 5.768], [10.03, 7.358, 6.054], [0.396, 3.266, 5.669], [7.738, 0.859, 7.496], [7.85, 4.452, 13.017], [0.888, 8.255, 5.928], [6.811, 3.658, 6.359], [7.23, 9.214, 12.376], [2.881, 10.153, 11.665], [4.859, 0.7, 7.314], [10.499, 3.488, 8.893], [8.801, 8.917, 12.045], [8.1, 1.911, 11.762], [3.263, 0.778, 7.748], [5.866, 3.261, 9.284], [3.007, 4.709, 10.892], [3.914, 7.117, 8.794], [10.159, 9.804, 7.631], [4.773, 9.139, 15.445], [6.037, 6.415, 6.809], [4.265, 3.652, 8.775], [9.376, 6.358, 12.187], [6.219, 1.731, 9.737], [1.579, 3.636, 8.969], [2.544, 3.726, 12.134], [0.844, 1.93, 6.474], [7.196, 6.24, 7.967], [6.655, 10.052, 5.616], [10.175, 5.834, 5.488], [0.878, 1.138, 10.971], [9.63, 3.286, 10.153], [2.39, 1.992, 7.037], [4.953, 6.708, 10.042], [2.491, 1.007, 10.882], [7.415, 8.677, 6.011], [6.721, 10.25, 11.232], [3.148, 2.234, 11.727], [3.071, 0.958, 9.35], [9.21, 0.554, 8.143], [8.287, 7.394, 8.386], [9.463, 7.683, 11.275], [6.299, 2.237, 5.753], [8.869, 8.301, 5.366], [5.16, 6.861, 11.668], [10.222, 1.77, 7.674], [3.693, 7.25, 12.29], [7.257, 9.783, 13.861], [6.328, 4.113, 12.284], [7.6, 8.695, 7.653], [8.786, 0.56, 9.69], [2.43, 9.941, 7.277], [8.672, 5.872, 13.544], [2.397, 2.714, 19.808], [9.678, 2.648, 19.442], [6.149, 5.428, 20.002], [6.121, 9.026, 23.622], [6.928, 7.066, 16.064], [2.712, 5.423, 19.732], [2.623, 9.029, 23.624], [4.4, 3.382, 18.486], [8.487, 8.307, 16.464], [9.712, 9.311, 17.77], [9.673, 5.307, 14.698], [4.368, 6.624, 21.62], [2.215, 1.698, 14.87], [5.162, 6.039, 17.428], [4.366, 2.626, 23.196], [9.619, 6.588, 23.581], [0.87, 9.348, 21.811], [2.619, 3.774, 23.634], [9.399, 8.041, 19.291], [6.117, 1.333, 23.567], [4.728, 3.264, 15.876], [2.62, 10.463, 22.091], [0.862, 1.378, 21.611], [6.122, 10.464, 22.094], [4.365, 1.373, 21.611], [9.528, 3.25, 16.483], [9.621, 10.468, 22.097], [9.621, 9.031, 23.629], [9.431, 5.43, 19.988], [4.37, 9.346, 21.805], [7.87, 1.377, 21.615], [4.371, 7.88, 23.201], [0.868, 1.426, 19.452], [7.944, 1.345, 19.411], [0.867, 2.626, 23.201], [2.433, 4.051, 18.197], [6.114, 3.775, 23.624], [9.183, 4.226, 18.319], [7.756, 6.875, 19.575], [8.251, 3.338, 14.95], [7.872, 7.88, 23.202], [7.896, 5.876, 17.789], [6.118, 5.214, 22.1], [2.618, 5.215, 22.107], [4.61, 6.69, 19.392], [6.968, 4.8, 15.674], [0.87, 7.882, 23.206], [9.618, 1.335, 23.572], [6.133, 9.147, 16.387], [2.607, 0.178, 19.967], [2.488, 5.163, 16.387], [9.62, 5.218, 22.107], [7.873, 6.626, 21.619], [5.892, 4.138, 17.31], [6.084, 0.765, 19.938], [6.115, 7.967, 19.342], [7.87, 4.1, 21.814], [7.874, 9.349, 21.809], [0.52, 5.122, 17.95], [2.62, 6.587, 23.577], [9.846, 2.318, 14.022], [2.616, 1.333, 23.562], [0.869, 4.101, 21.819], [6.123, 6.584, 23.572], [7.709, 10.362, 15.707], [9.652, 0.169, 19.939], [4.365, 4.097, 21.809], [7.868, 2.628, 23.201], [9.617, 3.777, 23.633], [4.204, 1.584, 19.511], [0.934, 10.461, 17.926], [0.866, 6.629, 21.623], [5.134, 7.596, 14.866], [7.251, 1.776, 15.496], [10.085, 2.307, 11.961], [8.099, 0.142, 17.83], [4.689, 0.077, 14.667], [2.404, 8.339, 11.239], [0.868, 6.819, 19.37], [0.485, 1.733, 15.783], [5.507, 5.517, 12.526], [9.788, 0.091, 15.837], [4.2, 2.088, 14.434], [7.344, 3.096, 18.36], [5.715, 2.903, 13.114], [7.704, 6.934, 14.229], [0.703, 7.811, 17.259], [1.295, 2.468, 17.568], [0.951, 3.745, 12.189], [3.677, 5.911, 14.636], [4.094, 0.516, 17.881], [0.756, 6.213, 15.95], [2.782, 9.561, 17.972], [2.986, 7.95, 19.135], [3.379, 8.879, 16.218]]}, "structure_after_r2SCAN": {"cell_angstrom": [10.5, 10.5, 29.0], "elements": "Si O O Si O O Si O O O O O O O O O O O Si Si O Si O O O O Si Si O O Si O O Si Si O Si O Si Si O O O O Si Si O O O O O O O Si Si O O O Si Si Si O O Si O O O Si O O O Si O O O O Hf O O O O Hf O O O O Hf O O O O O O Hf O Hf O O Hf O O O O Hf Hf Hf Hf Hf O Hf Hf Hf Hf O Hf Hf Hf O Hf O O O O Hf O Hf O O O O O O O O O O Hf O O Hf O Hf O O O O Zr O O Zr Dy Zr O O Zr O O O O O O Dy O Zr Zr O O", "tags": "00100110100011011001000010011011101100100111100001101101110010010111010111121121111211222212122221221222112121112122112211122111221212221122211211111111111111111111111", "positions_angstrom": [[9.808, 4.388, 6.162], [6.827, 3.411, 7.956], [6.33, 7.854, 11.821], [0.954, 9.727, 6.609], [6.502, 7.398, 5.613], [6.316, 4.065, 10.578], [2.947, 4.471, 9.269], [2.878, 5.903, 8.518], [8.523, 7.48, 9.929], [0.759, 0.532, 5.624], [5.803, 4.938, 6.165], [9.678, 7.114, 7.617], [3.213, 3.998, 13.43], [3.1, 8.32, 9.455], [9.866, 4.404, 7.777], [0.453, 8.076, 10.843], [1.745, 6.972, 14.064], [4.779, 7.23, 7.451], [6.358, 0.833, 6.597], [7.357, 1.016, 10.512], [8.28, 4.0, 5.768], [10.03, 7.358, 6.054], [0.396, 3.266, 5.669], [7.738, 0.859, 7.496], [7.877, 4.517, 12.866], [0.888, 8.255, 5.928], [6.811, 3.658, 6.359], [7.152, 9.181, 12.221], [2.846, 10.141, 11.661], [4.859, 0.7, 7.314], [10.487, 3.481, 8.892], [8.763, 8.96, 12.022], [7.965, 1.903, 11.688], [3.263, 0.778, 7.748], [5.842, 3.255, 9.255], [2.93, 4.706, 10.861], [3.914, 7.117, 8.794], [10.159, 9.804, 7.631], [4.513, 9.163, 15.173], [6.037, 6.415, 6.809], [4.265, 3.652, 8.775], [9.425, 6.404, 12.12], [6.147, 1.713, 9.662], [1.57, 3.621, 8.937], [2.466, 3.681, 12.062], [0.844, 1.93, 6.474], [7.196, 6.24, 7.967], [6.655, 10.052, 5.616], [10.175, 5.834, 5.488], [0.841, 1.108, 10.886], [9.566, 3.282, 10.103], [2.39, 1.992, 7.037], [4.985, 6.597, 9.946], [2.452, 0.972, 10.85], [7.415, 8.677, 6.011], [6.668, 10.176, 11.033], [3.116, 2.225, 11.638], [3.076, 0.933, 9.338], [9.21, 0.554, 8.143], [8.287, 7.394, 8.386], [9.448, 7.741, 11.237], [6.299, 2.237, 5.753], [8.869, 8.301, 5.366], [5.157, 6.82, 11.554], [10.222, 1.77, 7.674], [3.711, 7.212, 12.16], [6.986, 9.778, 13.671], [6.341, 4.155, 12.21], [7.6, 8.695, 7.653], [8.773, 0.571, 9.68], [2.43, 9.941, 7.277], [8.678, 5.914, 13.459], [2.148, 2.841, 19.44], [9.391, 2.805, 19.149], [5.81, 5.511, 19.512], [5.806, 9.116, 23.209], [6.701, 7.154, 15.801], [2.406, 5.565, 19.362], [2.308, 9.118, 23.211], [4.177, 3.519, 18.252], [8.176, 8.411, 16.334], [9.416, 9.558, 17.543], [9.712, 5.529, 14.626], [4.053, 6.713, 21.207], [1.98, 1.822, 14.788], [4.918, 6.314, 17.061], [4.051, 2.715, 22.783], [9.305, 6.677, 23.168], [0.555, 9.438, 21.398], [2.305, 3.864, 23.221], [9.144, 8.151, 18.963], [5.802, 1.422, 23.154], [4.397, 3.551, 15.786], [2.305, 10.553, 21.678], [0.547, 1.467, 21.198], [5.807, 10.553, 21.681], [4.051, 1.462, 21.197], [9.048, 3.162, 16.167], [9.306, 10.557, 21.684], [9.306, 9.12, 23.216], [9.154, 5.542, 19.589], [4.056, 9.436, 21.392], [7.555, 1.466, 21.202], [4.057, 7.969, 22.788], [0.58, 1.642, 19.086], [7.63, 1.53, 19.072], [0.552, 2.715, 22.788], [2.247, 4.222, 17.858], [5.8, 3.864, 23.211], [9.03, 4.319, 17.89], [7.531, 6.98, 19.193], [7.688, 3.191, 14.658], [7.558, 7.969, 22.788], [7.585, 5.907, 17.446], [5.803, 5.304, 21.687], [2.304, 5.304, 21.693], [4.342, 6.947, 19.034], [6.692, 4.776, 15.427], [0.556, 7.971, 22.793], [9.303, 1.424, 23.158], [5.812, 9.175, 16.198], [2.266, 0.271, 19.53], [2.328, 5.479, 16.179], [9.305, 5.307, 21.694], [7.558, 6.715, 21.206], [5.699, 4.422, 17.24], [5.763, 0.873, 19.516], [5.89, 8.12, 19.101], [7.556, 4.189, 21.401], [7.559, 9.438, 21.396], [0.215, 5.434, 17.495], [2.305, 6.676, 23.164], [9.532, 2.299, 13.841], [2.301, 1.422, 23.149], [0.554, 4.19, 21.406], [5.808, 6.673, 23.158], [7.34, 10.401, 15.519], [9.395, 0.271, 19.496], [4.05, 4.186, 21.396], [7.553, 2.718, 22.788], [9.302, 3.866, 23.22], [3.904, 1.656, 19.082], [0.602, 10.846, 17.416], [0.551, 6.718, 21.21], [4.983, 7.691, 14.527], [6.626, 1.736, 15.351], [9.984, 2.251, 11.874], [7.753, 0.292, 17.547], [4.399, 0.105, 14.437], [2.339, 8.325, 11.304], [0.599, 6.988, 19.014], [0.15, 1.798, 15.604], [5.466, 5.501, 12.451], [9.394, 0.143, 15.552], [3.999, 2.169, 14.502], [7.108, 3.259, 18.116], [5.852, 2.998, 13.194], [7.612, 6.941, 14.043], [0.561, 8.218, 16.997], [0.857, 2.854, 17.285], [0.877, 3.663, 12.143], [3.623, 5.926, 14.468], [3.634, 0.719, 17.372], [0.699, 6.576, 15.636], [2.363, 9.681, 17.544], [2.693, 8.128, 18.777], [3.118, 8.833, 15.918]]}, "notes_on_the_results": {"known_limit": "Where our DFT code holds a lanthanide's 4f shell in the core, it uses pslibrary's PAW files with an added f projector. That projector was set by agreement with VASP, so a repeat in VASP isn't wholly independent. "}, "run_times": ["melt and quench of 2 cells with the learned potential PET-MAD, 64 runs (167 atoms): 2,020 to 5,222 s each on 4 vCPUs (AMD EPYC, Intel Xeon).", "r²SCAN relaxation in our DFT code, 128 runs (167 atoms): 122 to 805 s each on 16 vCPUs (AMD EPYC, Intel Xeon).", "HSE06 single point in our DFT code, 4 runs (167 atoms): 458 to 646 s each on 16 vCPUs (AMD EPYC)."]}